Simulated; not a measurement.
{"formula": "Eu3MnAlS7", "space_group": "P6_3", "property": "electric field gradients and quadrupole couplings", "method": {"name": "r²SCAN", "program": "dft", "known_error": "In our tests on 74 crystals, none a known magnet or with a U, 83 quadrupole couplings lay typically 10% from the measured ones, but small ones can be far off, and in four salts with nearly degenerate d orbitals Fe's Mössbauer splittings were mostly 1.6 to 3 times too large."}, "notes": ["The gradients are for atoms at rest. Vzz is the tensor's principal value of largest size. A coupling is the size of eQVzz/h, for the isotope's tabulated quadrupole moment Q (Stone, IAEA, INDC(NDS)-0833, 2021). A site's number counts its element's sites in the structure's order.", "Spin–orbit coupling is left out, which can move the gradients at and beside Eu. In our tests it moved some heavy elements' by next to nothing, and Bi's in Bi₂Se₃ by over half.", "The gradients are those of the magnetic state, whose order, uneven filling of the orbitals or slight distortion can give a site a gradient or an asymmetry that the structure's symmetry forbids. Where it makes a site's atoms differ, the largest is given. An NQR line leaves out the hyperfine field of that order, which would split it.", "The remaining notes are on the crystal's structure and ground state.", "r²SCAN can make the volume of a compound of divalent Eu 5% too small.", "r²SCAN can give a metal moments that are too large, or that the real one lacks, and can choose the wrong order."], "caution": "Some of these results are doubtful; see the notes after them.", "structure": {"cell": {"a": 10.039, "c": 6.198}, "sites": [["Eu", "6c", 0.1429, 0.3875, 0], ["Mn", "2a", 0, 0, 0.3183], ["Al", "2b", "1/3", "2/3", 0.4224], ["S", "2b", "1/3", "2/3", 0.7796], ["S", "6c", 0.0835, 0.2151, 0.5775], ["S", "6c", 0.1, 0.5848, 0.2789]], "relaxed_in": "r²SCAN", "starting_structure": "a guess, made by putting other elements into another crystal's structure, and relaxing or resizing it with learned potentials"}, "values": {"sites": {"Eu": {"Vzz_1e21_V_per_m2": null}, "Mn": {"Vzz_1e21_V_per_m2": -0.15, "asymmetry": 0.0, "isotope": "55Mn", "quadrupole_coupling_size_MHz": 1.2, "highest_NQR_line_MHz": 0.359}, "Al": {"Vzz_1e21_V_per_m2": -0.35, "asymmetry": 0.0, "Vzz_axis": "along c (towards a neighbouring S)", "isotope": "27Al", "quadrupole_coupling_size_MHz": 1.26, "highest_NQR_line_MHz": 0.377}, "S1": {"Vzz_1e21_V_per_m2": 4.23, "asymmetry": 0.0, "isotope": "33S", "quadrupole_coupling_size_MHz": 7.1, "highest_NQR_line_MHz": 3.55}, "S2": {"Vzz_1e21_V_per_m2": -7.82, "asymmetry": 0.52, "isotope": "33S", "quadrupole_coupling_size_MHz": 13.1, "highest_NQR_line_MHz": 6.85}, "S3": {"Vzz_1e21_V_per_m2": 2.73, "asymmetry": 0.85, "isotope": "33S", "quadrupole_coupling_size_MHz": 4.59, "highest_NQR_line_MHz": 2.56}}}, "ground_state": {"method": "r²SCAN", "program": "dft", "energy_above_hull_meV_per_atom": 12, "magnetic_order": "ferromagnetic"}, "notes_on_the_results": {"notes": ["In 10²¹ V/m², Vzz comes out as +8.42 (asymmetry 0.75) at Eu. That isn't given as a value, since the f shell isn't half full, and this calculation can't be relied on for which of its orbitals are filled.", "By Löwdin's projections, Al's p orbital along the axis of Vzz holds 0.56 electrons, and the two across it 0.54 each on average. These counts move charge from anions to cations, so they compare only between sites with like neighbours, and to about 0.03 electron. In our tests an imbalance of under 0.2 electron followed the gradient poorly.", "At Mn, S1, S2 and S3, a coarser mesh of k-points may change the gradient by up to a quarter, or by 0.04 × 10²¹ V/m² where it is small.", "Where the asymmetry is near 1, Vzz's sign and axis say little.", "The remaining notes are on the crystal's structure and ground state.", "The Mn ions lie on a symmetry axis and, by a rough count from the net moment, may have their d level partly filled. Uniform strains that split it led to no clearly lower state, but no run started from a Jahn–Teller distortion that alternates from ion to ion. So r²SCAN could have missed a gap that needs such a distortion, or an order of the orbitals or charges.", "r²SCAN puts europium's filled 4f states too high, which often closes a gap, and then makes its magnetic order unreliable. In that functional the crystal's electrons nearly fill whole bands, so the real one may well be a semiconductor."]}, "run_times": {"this_property": ["r²SCAN single point with electric field gradients, 2 runs (24 atoms, spin-polarised): 4.9 min (200 k-points) and 6.9 min (539 k-points) on 16 vCPUs (Intel Xeon).", "r²SCAN single point (24 atoms, 288 k-points, spin-polarised): 5.2 min on 16 vCPUs (Intel Xeon).", "Together these used 4.5 vCPU-hours."]}}